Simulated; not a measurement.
{"formula": "HfNbGaC", "space_group": "P-3m1", "property": "surface energy and work function", "of": {"face": "(0 0 0 1)", "terminations": ["Ga, with Nb at 2.17 Å beneath it as cut", "Hf, with C at 1.27 Å beneath it as cut"]}, "method": {"name": "r²SCAN on a slab", "program": "dft", "known_error": "In our r²SCAN tests, work functions were 0.2 eV too low on average and up to 0.7 (37 faces of 16 crystals), and five elements' mean surface energies within 21% of measurement; compounds' are untested."}, "notes": ["The surface stress is rough: in our test on one face of a metal, it went from 0.8 to 1.9 N/m with the mesh and the thickness.", "The cut breaks 33.6 Hf–Ga (2.91 Å) bonds per nm², for the two new faces together.", "The slab's two sides differ, so its energy and stress are their means, and any pair of numbers is in the order of the terminations.", "The slab is bare and stoichiometric. A learned potential (PET-OMat) chose its cut and starting positions, from which r²SCAN relaxed it, with its middle held. A reconstruction may have been missed, and no other thickness was tried.", "The values leave out spin–orbit coupling."], "structure": {"cell": {"a": 3.209, "c": 13.731}, "sites": [["Hf", "2d", "1/3", "2/3", 0.0924], ["Nb", "2d", "1/3", "2/3", 0.4136], ["Ga", "2d", "1/3", "2/3", 0.7442], ["C", "1a", 0, 0, 0], ["C", "1b", 0, 0, 0.5]], "relaxed_in": "r²SCAN", "starting_structure": "a calculated one, made by putting other elements into a structure from the Materials Project or the Crystallography Open Database and relaxing it with the learned potential PET-OMat", "slab": {"atoms": 8, "thickness_A": 13.7, "surface_cell": {"a": 3.21, "b": 3.21, "gamma": 120.0}}}, "values": {"mean_surface_energy_J_per_m2": 2.35, "work_function_eV": [4.22, 4.62], "mean_tensile_surface_stress_averaged_over_directions_N_per_m": 2.3, "outer_atoms_move_out_from_slab_middle_A": [{"Ga": -0.03}, {"Hf": 0.01}]}, "ground_state": {"method": "r²SCAN", "program": "dft", "energy_above_hull_meV_per_atom": 35, "magnetic_order": "none"}, "run_times": {"this_property": ["The learned potential PET-OMat, first guess at the structure, which DFT may not use (8 atoms): 8 s on 4 vCPUs (AMD EPYC).", "The learned potential PET-OMat, screening and relaxations of candidate slabs, 3 runs (at most 112 atoms): from 48 s (1 face) to 5.8 min (14 faces) on 16 vCPUs, summing to 8.1 min.", "r²SCAN relaxation in a fixed cell (8 atoms, 144 k-points, cell with vacuum, 5 steps): 20 s on 4 vCPUs (Intel Xeon 6975P-C).", "r²SCAN relaxation in a fixed cell, 3 runs (cell with vacuum): from 40 s (32 atoms, 36 k-points, 7 steps) to 2.1 min (64 atoms, 18 k-points, 7 steps) on 16 vCPUs (AMD EPYC), summing to 3.8 min.", "r²SCAN single point, 4 runs (8 atoms): from 27 s (289 k-points, cell with vacuum) to 4.2 min (1,632 k-points) on 4 vCPUs (Intel Xeon), summing to 7.1 min.", "r²SCAN single point, 4 runs: from 47 s to 4.6 min (both of those: 32 atoms, 68 k-points, cell with vacuum) on 16 vCPUs, summing to 9.7 min.", "Together these used 6.3 vCPU-hours.", "These runs were for 4 cuts of its faces together."]}}